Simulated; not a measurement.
{"formula": "K2Zn3RuF12", "space_group": "R-3m", "property": "effective masses", "method": {"name": "r²SCAN without spin–orbit coupling or phonons, as the bare bands' conductivity masses, averaged over each edge's carriers at 300 K", "program": "The DFT code and BoltzTraP2 26.3.1"}, "notes": ["A carrier's mass is the harmonic mean over directions.", "The distance to the next band is the least at one k-point, among the states within 0.1 eV of the edge.", "A density-of-states mass is that of one band with both spins which would hold as many carriers.", "The moments are held in their order, which a real crystal may have lost at 300 K. Another order, even of nearly the same energy, can halve or double a heavy mass.", "Values are capped at 50 mₑ. A heavier mass is only rough, and the interpolation's noise can make it far too light.", "Coordinates of k are in the reciprocal axes of the conventional cell.", "The remaining notes are on the crystal's structure and ground state.", "r²SCAN can choose the wrong magnetic order, or give one to a crystal that really has none."], "caution": "Some of these results are doubtful; see the notes after them.", "values": {"electron_mass_mₑ": 32, "electron_masses_by_direction_mₑ": {"in the ab plane": "over 50", "along c": 17}, "electron_density_of_states_mass_mₑ": 19, "effective_density_of_conduction_states_at_300_K_per_cm3": 2e+21, "conduction_bottom_at": "zone-boundary point k = (0, 0.5, 1)", "distance_to_the_next_conduction_band_of_its_spin_eV": 0.0, "distance_to_the_conduction_bottom_of_the_other_spin_eV": 1.86, "hole_mass_mₑ": 47, "hole_masses_by_direction_mₑ": {"in the ab plane": "over 50", "along c": 34}, "hole_density_of_states_mass_mₑ": 18, "effective_density_of_valence_states_at_300_K_per_cm3": 1.8e+21, "valence_top_at": "zone-boundary point k = (0.5, 0, 0.5)", "distance_to_the_next_valence_band_of_its_spin_eV": 0.47, "distance_to_the_valence_top_of_the_other_spin_eV": 0.55}, "structure": {"cell": {"a": 7.216, "c": 18.73}, "sites": [["K", "6c", 0, 0, 0.4072], ["Zn", "9d", 0.5, 0, 0.5], ["Ru", "3a", 0, 0, 0], ["F", "18h", 0.1299, 0.8701, 0.9449], ["F", "18h", 0.1353, 0.8647, 0.19]], "relaxed_in": "r²SCAN", "starting_structure": "a calculated one from the Alexandria database"}, "ground_state": {"method": "r²SCAN", "program": "dft", "energy_above_hull_meV_per_atom": 71, "magnetic_order": "ferromagnetic", "kind_of_order_is_decided_in_this_method": false}, "notes_on_the_results": {"notes": ["Electrons, whose edge lies at the zone-boundary point k = (0, 0.5, 1): 59 mₑ in the ab plane and 17.0 along c, with a harmonic mean of 32.5. Their density-of-states mass, that of one band with both spins which would hold as many carriers as all their valleys do, is 18.8 mₑ. At the edge's own wavevector, the next band of its spin lies 0.04 eV higher. Among the states within 0.1 eV of the edge, that vertical distance falls to zero. The other spin's edge lies about 1.86 eV higher.", "Holes, whose edge lies at the zone-boundary point k = (0.5, 0, 0.5): 59 mₑ in the ab plane and 33.5 along c, with a harmonic mean of 47.1. Their density-of-states mass, that of one band with both spins which would hold as many carriers as all their valleys do, is 17.5 mₑ. At the edge's own wavevector, the next band of its spin lies 1.16 eV lower. Among the states within 0.1 eV of the edge, that vertical distance falls to about 0.47 eV. The other spin's edge lies about 0.55 eV lower.", "The gap of these bands, 0.77 eV, is well under HSE06's, 2.59, so their edges may be other states than the real ones, or have other shapes.", "The remaining notes are on the crystal's structure and ground state.", "The magnetic order is undecided, since the lowest states are too close to rank with confidence. The spins lie 7.2 Å or more apart and hardly couple, so they would be paramagnetic at all but the lowest temperatures.", "Without a U, the gap in r²SCAN of a compound with moments on an open d shell can be several times too narrow.", "The ground state leaves out spin–orbit coupling, which is strong on Ru, and can change or remove the moments, and with them the order and any gap."], "on_the_method": {"known_error": "We have no test on magnets or on bands as narrow as its electrons' and holes', whose masses depend strongly on the functional, and whose real carriers often hop as small polarons."}}, "run_times": {"this_property": ["r²SCAN single point with band energies, 5 runs (18 atoms, 150 k-points, spin-polarised): from 13 s (bands at 2 k-points) to 78 s (bands at 320 k-points) on 16 vCPUs, summing to 3.0 min.", "BoltzTraP2, band interpolation and Boltzmann transport (18 atoms, 3 bands, 44 irreducible k-points): 3 s on 4 vCPUs (AMD EPYC).", "Together these used 47 vCPU-minutes."]}}